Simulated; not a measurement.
{"formula": "MgPd2PtO6", "space_group": "Cmmm", "property": "elastic stiffness", "method": {"name": "r²SCAN, from the stresses under strains of about 2% with the atoms relaxed, at 0 K", "program": "dft", "known_error": "In our tests of r²SCAN on semiconductors and insulators without moments, the bulk modulus was typically 6% from the measured one (167 crystals), and the shear modulus 4%, mostly too high (57). The strained cells have tetrahedra with Blöchl's correction."}, "notes": ["The constants are the independent ones, in Voigt's notation, with x along a and y in the plane of a and b.", "The first three moduli are a polycrystal's, as Hill's means of Reuss's and Voigt's bounds, and they give the sound speeds and the Debye temperature. The hydrostatic bulk modulus is a single crystal's, in the limit of zero pressure. The minimum conductivity is Cahill's estimate of what vibrations alone would carry in the same solid fully disordered, at high temperature, and isn't the crystal's.", "An elastically stable crystal can still have unstable vibrations.", "The values leave out spin–orbit coupling."], "caution": "The crystal's structure or ground state is in some doubt; see the notes after the results.", "structure": {"cell": {"a": 7.094, "b": 9.887, "c": 3.153}, "sites": [["Mg", "2a", 0, 0, 0], ["Pd", "4f", 0.25, 0.25, 0.5], ["Pt", "2b", 0.5, 0, 0], ["O", "4j", 0, 0.149, 0.5], ["O", "8p", 0.2101, 0.3737, 0]], "relaxed_in": "r²SCAN", "starting_structure": "a calculated one from the Open Quantum Materials Database"}, "values": {"bulk_modulus_GPa": 196, "shear_modulus_GPa": 72.2, "young_modulus_GPa": 193, "poisson_ratio": 0.34, "elastically_stable": true, "elastic_constants_GPa": {"C11": 333, "C12": 144, "C13": 128, "C22": 345, "C23": 129, "C33": 290, "C44": 30.0, "C55": 69.2, "C66": 112}, "density_g_per_cm3": 7.93, "hydrostatic_bulk_modulus_GPa": 195, "bulk_modulus_bounds_GPa": [195, 196], "shear_modulus_bounds_GPa": [64.2, 80.1], "universal_anisotropy_index": 1.3, "bulk_over_shear_modulus": 2.71, "young_moduli_along_x_y_z_GPa": [250, 260, 222], "linear_compressibilities_along_x_y_z_per_TPa": [1.56, 1.46, 2.12], "longitudinal_sound_speed_km_per_s": 6.07, "transverse_sound_speed_km_per_s": 3.02, "mean_sound_speed_km_per_s": 3.38, "debye_temperature_K": 452, "minimum_lattice_thermal_conductivity_W_per_m_K": 1.4}, "ground_state": {"method": "r²SCAN", "program": "dft", "energy_above_hull_meV_per_atom": 39, "magnetic_order": "none"}, "notes_on_the_results": {"notes": ["The remaining notes are on the crystal's structure and ground state.", "In r²SCAN, a gap as narrow as this crystal's is often half the real one, or less.", "Spin–orbit coupling takes the ground state's density of states at the Fermi level from 0.00 to 0.06 per eV per atom."]}, "run_times": {"this_property": ["r²SCAN relaxation in a fixed cell for the elastic constants, 6 runs (10 atoms, 2,541 k-points): from 26 s (3 steps) to 33 s (5 steps) on 16 vCPUs (AMD EPYC), summing to 3.0 min."]}}